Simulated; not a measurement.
{"formula": "Ba2ZrS4", "space_group": "I4/mmm", "property": "Seebeck coefficient against doping and temperature", "of": {"carriers": "electrons"}, "method": {"name": "Boltzmann equation at a constant relaxation time, on HSE06's bands with spin–orbit coupling, as our own script fitted them to its levels and r²SCAN's", "program": "The DFT code and BoltzTraP2 26.3.1", "known_error": "In our tests on 16 doped crystals with gaps under 1 eV in r²SCAN, it missed 66 measured coefficients by 20 μV/K in the median, and nine in ten by under 70."}, "notes": ["BoltzTraP2 interpolated the bands from 199 k-points that symmetry leaves distinct, and misses further points near the edges by about 3 meV.", "Each mass is that of one parabolic band with as many electrons and the same conductivity or Seebeck coefficient.", "While one sign of carrier conducts, the coefficient depends on how the relaxation time changes with energy, and not on its length. The second set of values has scattering in proportion to the density of states, which in doped crystals missed measurements by more, nearly always falling short, and sometimes had the wrong sign.", "The highest power factor is sought among the dopings of 10¹⁷ to 10²¹ per cm³ that give the coefficient the carriers' own sign, and leave the Fermi level within 0.5 eV of the gap.", "Doping only moves the Fermi level in the static crystal's bands, which is crude at 10²¹ per cm³. Phonon drag and polarons are left out, and whether the crystal can be so doped or so heated isn't calculated."], "caution": "Some of these results are doubtful; see the notes after them.", "values": {"net_doping_per_cm3": [1e+18, 1e+19, 1e+20, 1e+21], "seebeck_coefficient_microvolt_per_K": {"300 K": [-450, -252, -70, null], "600 K": [-510, -312, -119, null], "900 K": [-546, -348, -152, null]}, "seebeck_coefficient_with_scattering_by_density_of_states_microvolt_per_K": {"300 K": [-441, -245, -65, null], "600 K": [-502, -304, -111, null], "900 K": [-536, -338, -142, null]}, "seebeck_coefficient_by_axis_microvolt_per_K": {"a": {"300 K": [-450, -252, -70, null], "600 K": [-510, -312, -119, null], "900 K": [-546, -348, -152, null]}, "c": {"300 K": [-360, -161, 12, null], "600 K": [-416, -216, -22, null], "900 K": [756, -234, -98, null]}}, "conductivity_over_relaxation_time_1e18_per_ohm_m_s": {"300 K": [0.098, 0.97, 9.3, null], "600 K": [0.094, 0.94, 9.0, null], "900 K": [0.09, 0.9, 8.7, null]}, "conductivity_over_relaxation_time_by_axis_1e18_per_ohm_m_s": {"a": {"300 K": [0.15, 1.5, 14, null], "600 K": [0.14, 1.4, 13, null], "900 K": [0.14, 1.3, 13, null]}, "c": {"300 K": [5.8e-05, 0.00048, 0.0012, null], "600 K": [2.7e-05, 0.00024, 0.00099, null], "900 K": [5.3e-05, 0.00016, 0.00085, null]}}, "undoped_seebeck_coefficient_microvolt_per_K": {"900 K": -547}, "undoped_seebeck_coefficient_with_scattering_by_density_of_states_microvolt_per_K": {"900 K": -787}, "undoped_seebeck_coefficient_by_axis_microvolt_per_K": {"a": {"900 K": -688}, "c": {"900 K": 1033}}, "undoped_conductivity_over_relaxation_time_1e18_per_ohm_m_s": {"900 K": 0.004}, "undoped_conductivity_over_relaxation_time_by_axis_1e18_per_ohm_m_s": {"a": {"900 K": 0.0055}, "c": {"900 K": 0.00099}}, "undoped_carriers_of_each_sign_per_cm3": {"900 K": 3.8e+16}, "fermi_level_above_the_conduction_band_bottom_eV": {"300 K": [-0.08, -0.02, 0.1, null], "600 K": [-0.2, -0.08, 0.09, null], "900 K": [-0.34, -0.15, 0.07, null]}, "conductivity_mass_in_electron_masses": {"300 K": [0.29, 0.29, 0.3, null], "600 K": [0.3, 0.3, 0.31, null], "900 K": [0.31, 0.31, 0.33, null]}, "seebeck_mass_in_electron_masses": {"300 K": [0.71, 0.69, 0.52, null], "600 K": [0.57, 0.56, 0.48, null], "900 K": [0.5, 0.5, 0.45, null]}, "highest_power_factor_over_relaxation_time_1e10_W_per_m_K2_s": {"300 K": 7.4, "600 K": 14, "900 K": 20}, "doping_at_that_power_factor_per_cm3": {"300 K": 3e+19, "600 K": 5e+19, "900 K": 8e+19}, "seebeck_coefficient_at_that_power_factor_microvolt_per_K": {"300 K": -168, "600 K": -169, "900 K": -171}, "gap_of_these_bands_eV": 1.35}, "structure": {"cell": {"a": 4.959, "c": 15.761}, "sites": [["Ba", "4e", 0, 0, 0.3582], ["Zr", "2a", 0, 0, 0], ["S", "4c", 0, 0.5, 0], ["S", "4e", 0, 0, 0.1636]], "relaxed_in": "r²SCAN+rVV10", "starting_structure": "a calculated one from the Materials Project"}, "ground_state": {"method": "r²SCAN+rVV10", "program": "dft", "energy_above_hull_meV_per_atom": 0, "magnetic_order": "none"}, "notes_on_the_results": {"notes": ["The bands are r²SCAN's, corrected by a fit to HSE06's own levels at 42 k-points. Near the edges the fit misses a point that is left out of it by about 3 meV, on average.", "The bands have a gap of 1.35 eV, against a gap of 0.90 eV in r²SCAN with spin–orbit coupling.", "Within 0.3 eV of their bottom, the conduction bands have minima at Γ (one valley).", "The undoped values hang on the gap, and the coefficient above all on the assumption that electrons and holes have the same relaxation time. At 900 K they hold only for a perfect crystal, since a real one's defects can outnumber so few carriers. At 300 and 600 K the gap is too wide for the sums to give them.", "A null Seebeck coefficient at one doping is where the Fermi level would lie over 0.5 eV beyond the gap, which wasn't calculated.", "The values without an axis are for grains of all orientations side by side. It can conduct under 5% as well along c as it does at best, so the coefficient there is of little use, and a few carriers of the other sign can set it.", "The remaining notes are on the crystal's structure and ground state.", "At its size, the gap in r²SCAN+rVV10 is typically 20 to 40% too narrow, by our tests, and can be under half the real one."]}, "run_times": {"this_property": ["r²SCAN single point, 2 runs (7 atoms): 6 s (75 k-points) and 11 s (243 k-points) on 4 vCPUs (AMD EPYC).", "r²SCAN single point with band energies, 2 runs (7 atoms, 147 k-points): 9 s (bands at 7 k-points) and 12 s (bands at 66 k-points) on 4 vCPUs (AMD EPYC).", "r²SCAN+SOC single point with band energies, 3 runs (7 atoms, 100 k-points): from 10 s (bands at 30 k-points) to 28 s (bands at 123 k-points) on 16 vCPUs (AMD EPYC), summing to 53 s.", "r²SCAN+SOC single point with band energies (7 atoms, 100 k-points, bands at 12 k-points): 15 s on 4 vCPUs (AMD EPYC).", "Gaussian-process model of a hybrid's correction to the bands, 3 runs: 1 to 2 s each on 4 vCPUs (Intel Xeon), summing to 5 s.", "HSE06+SOC single point with band energies, 2 runs (7 atoms, 75 k-points, light settings): 77 s (bands at 12 k-points) and 1.7 min (bands at 18 k-points) on 16 vCPUs (AMD EPYC).", "BoltzTraP2, band interpolation and Boltzmann transport (7 atoms, 8 bands, 199 irreducible k-points): 3 s on 4 vCPUs (Intel Xeon).", "BoltzTraP2, band interpolation and search for valleys (7 atoms, 8 bands, 199 irreducible k-points): 2 s on 4 vCPUs (Intel Xeon).", "Together these used 66 vCPU-minutes."]}}